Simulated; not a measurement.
{"formula": "Ba3SrPa2O9", "space_group": "C2", "property": "electric field gradients and quadrupole couplings", "method": {"name": "r²SCAN", "program": "dft", "known_error": "In our tests on 74 crystals, 83 quadrupole couplings of various elements lay typically 10% from the measured ones, and within 25% four times in five, though small ones can be far off."}, "notes": ["The gradients are for atoms at rest. Vzz is the tensor's principal value of largest size. A coupling is the size of eQVzz/h, for the isotope's tabulated quadrupole moment Q (Stone, IAEA, INDC(NDS)-0833, 2021). A site's number counts its element's sites in the structure's order. The gradients are calculated with harder PAW data than usual, which can change the gradients at elements other than Pa by about a tenth.", "Spin–orbit coupling is left out, which can move the gradients at and beside Pa. In our tests it moved some heavy elements' by next to nothing, and Bi's in Bi₂Se₃ by over half.", "The remaining notes are on the crystal's structure and ground state.", "Few compounds of Pa have been made, so a missing competing phase is likelier than usual.", "Where empty 5f levels set the gap, that in r²SCAN can be far narrower than a hybrid functional's, and we haven't tested it against measurement.", "With spin–orbit coupling a gap in r²SCAN is usually too narrow, so it needn't be nearer the real one than the gap without."], "caution": "Some of these results are doubtful; see the notes after them.", "values": {"sites": {"Ba1": {"Vzz_1e21_V_per_m2": 14.6, "asymmetry": 0.54, "isotope": "137Ba", "quadrupole_coupling_size_MHz": 83.4, "highest_NQR_line_MHz": 43.7}, "Ba2": {"Vzz_1e21_V_per_m2": -11.6, "asymmetry": 0.34, "isotope": "137Ba", "quadrupole_coupling_size_MHz": 66.2, "highest_NQR_line_MHz": 33.7}, "Sr": {"Vzz_1e21_V_per_m2": -3.84, "asymmetry": 0.78, "isotope": "87Sr", "quadrupole_coupling_size_MHz": 28.3, "highest_NQR_line_MHz": 4.48}, "Pa": {"Vzz_1e21_V_per_m2": 13.7, "asymmetry": 0.85, "Vzz_axis": "at 65° to its shortest bond (to O)"}, "O1": {"Vzz_1e21_V_per_m2": 1.14, "asymmetry": 0.14, "isotope": "17O", "quadrupole_coupling_size_MHz": 0.706, "highest_NQR_line_MHz": 0.211}, "O2": {"Vzz_1e21_V_per_m2": -2.71, "asymmetry": 0.1, "isotope": "17O", "quadrupole_coupling_size_MHz": 1.68, "highest_NQR_line_MHz": 0.502}, "O3": {"Vzz_1e21_V_per_m2": -2.35, "asymmetry": 0.03, "isotope": "17O", "quadrupole_coupling_size_MHz": 1.46, "highest_NQR_line_MHz": 0.436}, "O4": {"Vzz_1e21_V_per_m2": -1.79, "asymmetry": 0.36, "isotope": "17O", "quadrupole_coupling_size_MHz": 1.11, "highest_NQR_line_MHz": 0.325}, "O5": {"Vzz_1e21_V_per_m2": 1.09, "asymmetry": 0.3, "isotope": "17O", "quadrupole_coupling_size_MHz": 0.674, "highest_NQR_line_MHz": 0.199}}}, "structure": {"cell": {"a": 10.737, "b": 6.327, "c": 7.782, "beta": 90.78}, "sites": [["Ba", "2a", 0, 0, 0], ["Ba", "4c", 0.1583, 0.4833, 0.66], ["Sr", "2b", 0, 0.9749, 0.5], ["Pa", "4c", 0.1722, 0.4894, 0.1631], ["O", "2a", 0, 0.5695, 0], ["O", "4c", 0.0689, 0.2618, 0.3052], ["O", "4c", 0.1371, 0.7173, 0.356], ["O", "4c", 0.1576, 0.8947, 0.7241], ["O", "4c", 0.2145, 0.2449, 0.9633]], "relaxed_in": "r²SCAN", "starting_structure": "a guess, made by putting other elements into another crystal's structure, and relaxing or resizing it with learned potentials"}, "ground_state": {"method": "r²SCAN", "program": "dft", "energy_above_hull_meV_per_atom": 0, "magnetic_order": "none"}, "notes_on_the_results": {"notes": ["Where the asymmetry is near 1, Vzz's sign and axis say little.", "The remaining notes are on the crystal's structure and ground state.", "The crystal's relaxation began in space group P1 with 15 atoms in the primitive cell, and ended within 0.03 Å of the higher symmetry of space group C2."]}, "run_times": {"this_property": ["r²SCAN single point with electric field gradients (15 atoms, 144 k-points, 800 eV cutoff): 2.2 min on 16 vCPUs (Intel Xeon)."]}}